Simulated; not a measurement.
{"formula": "Ca5In4Ge", "space_group": "P4/mmm", "property": "electric field gradients and quadrupole couplings", "method": {"name": "r²SCAN", "program": "dft", "known_error": "In our tests on 74 crystals, 83 quadrupole couplings of various elements lay typically 10% from the measured ones, and within 25% four times in five, though small ones can be far off."}, "notes": ["The gradients are for atoms at rest. Vzz is the tensor's principal value of largest size. A coupling is the size of eQVzz/h, for the isotope's tabulated quadrupole moment Q (Stone, IAEA, INDC(NDS)-0833, 2021). A site's number counts its element's sites in the structure's order.", "Spin–orbit coupling is left out, which can move the gradients at and beside In. In our tests it moved some heavy elements' by next to nothing, and Bi's in Bi₂Se₃ by over half."], "caution": "Some of these results are doubtful; see the notes after them.", "structure": {"cell": {"a": 3.786, "c": 19.067}, "sites": [["Ca", "1a", 0, 0, 0], ["Ca", "2g", 0, 0, 0.2056], ["Ca", "2g", 0, 0, 0.4117], ["In", "2h", 0.5, 0.5, 0.1036], ["In", "2h", 0.5, 0.5, 0.306], ["Ge", "1d", 0.5, 0.5, 0.5]], "relaxed_in": "r²SCAN", "starting_structure": "a calculated one from the Alexandria database"}, "values": {"sites": {"Ca1": {"Vzz_1e21_V_per_m2": -0.15, "asymmetry": 0.0, "isotope": "43Ca", "quadrupole_coupling_size_MHz": 0.144, "highest_NQR_line_MHz": 0.031}, "Ca2": {"Vzz_1e21_V_per_m2": 0.1, "asymmetry": 0.0, "isotope": "43Ca", "quadrupole_coupling_size_MHz": 0.1, "highest_NQR_line_MHz": 0.021}, "Ca3": {"Vzz_1e21_V_per_m2": 0.34, "asymmetry": 0.0, "isotope": "43Ca", "quadrupole_coupling_size_MHz": 0.338, "highest_NQR_line_MHz": 0.072}, "In1": {"Vzz_1e21_V_per_m2": -1.13, "asymmetry": 0.0, "Vzz_axis": "along c", "isotope": "115In", "quadrupole_coupling_size_MHz": 21.1, "highest_NQR_line_MHz": 3.52}, "In2": {"Vzz_1e21_V_per_m2": 2.23, "asymmetry": 0.0, "Vzz_axis": "along c", "isotope": "115In", "quadrupole_coupling_size_MHz": 41.6, "highest_NQR_line_MHz": 6.94}, "Ge": {"Vzz_1e21_V_per_m2": 0.9, "asymmetry": 0.0, "isotope": "73Ge", "quadrupole_coupling_size_MHz": 4.27, "highest_NQR_line_MHz": 0.712}}}, "ground_state": {"method": "r²SCAN", "program": "dft", "energy_above_hull_meV_per_atom": 61, "magnetic_order": "none"}, "notes_on_the_results": {"notes": ["At In1, a coarser mesh of k-points changes the gradient by 22%.", "At In2, a coarser mesh of k-points changes the gradient by 7%.", "By Löwdin's projections, In1's p orbital along the axis of Vzz holds 0.80 electrons, and the two across it 0.78 each on average; In2's p orbital along the axis of Vzz holds 0.75 electrons, and the two across it 0.78 each on average. These counts move charge from anions to cations, so they compare only between sites with like neighbours, and to about 0.03 electron. In our tests an imbalance of under 0.2 electron followed the gradient poorly.", "At Ca1, Ca2, Ca3 and Ge, a coarser mesh of k-points may change the gradient by up to a quarter, or by 0.04 × 10²¹ V/m² where it is small."]}, "run_times": {"this_property": ["r²SCAN single point with electric field gradients, 2 runs (10 atoms): 10 s (676 k-points) and 17 s (1,350 k-points) on 16 vCPUs (AMD EPYC).", "r²SCAN single point (10 atoms, 324 k-points): 25 s on 4 vCPUs (AMD EPYC).", "Together these used 8.9 vCPU-minutes."]}}